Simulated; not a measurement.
{"formula": "Bi3O4Cl", "space_group": "C2/c", "property": "an insulator's gap by self-consistent GW, the same whatever the starting functional", "method": {"name": "QSGW, starting from the crystal as relaxed in r²SCAN", "program": "VASP 6.6.1; our DFT code", "as_run": ["QSGW, by VASP on top of our DFT code's G₀W₀, on the structure that r²SCAN relaxed in our DFT code, without spin–orbit coupling or phonons. Starting from HSE06, the levels and orbitals are iterated in both G and the screening."], "by_quantity": ["band gap, least direct gap: QSGW"], "in_general": "Quasiparticle self-consistent GW iterates the levels and orbitals until they reproduce themselves, so it doesn't depend on the starting functional. Its screening lacks the attraction between electrons and holes and is too weak, so its gaps were 0.55 eV wider than measured ones on average over 154 crystals (Großmann and colleagues, 2025). Spin–orbit coupling and phonons, which both narrow gaps, are left out. Our DFT code calculates the first step and VASP the further cycles. Our own scripts extrapolate the first step in plane waves and k-points, add the cycles' change, corrected for their coarse mesh, and interpolate onto denser bands."}, "notes": ["QSGW, by VASP on top of our DFT code's G₀W₀, on the structure that r²SCAN relaxed in our DFT code, without spin–orbit coupling or phonons. Starting from HSE06, the levels and orbitals are iterated in both G and the screening."], "structure": {"cell": {"a": 19.452, "b": 5.692, "c": 5.73, "beta": 105.69}, "sites": [["Bi", "4e", 0, 0.704, 0.25], ["Bi", "8f", 0.1455, 0.2051, 0.4365], ["O", "8f", 0.0648, 0.4312, 0.4829], ["O", "8f", 0.0927, 0.039, 0.1082], ["Cl", "4c", 0.25, 0.25, 0]], "relaxed_in": "r²SCAN", "starting_structure": "a measured one from the Crystallography Open Database"}, "values": {"band_gap_by_QSGW_in_eV": 5.03, "least_direct_gap_by_QSGW_in_eV": 5.1}, "notes_on_the_results": {"notes": ["Band gap by QSGW: 5.03 eV, indirect, from the zone-boundary point k = (0.5, 0.5, 0) to the zone-boundary point k = (1, 0, 0). The least direct gap is 5.10 eV, at the zone-boundary point k = (1, 0, 0). Here k is in the reciprocal axes of the conventional cell.", "Between the two edge states HSE06 gives a gap of 3.60 eV, one step of GW from it gives 4.28 and QSGW gives 5.03.", "Spin–orbit coupling narrows r²SCAN's gap by 0.26 eV, which isn't included."], "on_the_method": {"caveats": ["The numerical error is about ±0.13 eV, its largest part from the first step's extrapolations."], "uncertainty_of_the_calculation": {"band gap": "0.13 eV"}}}, "run_times": {"this_calculation": ["Our DFT code, G₀W₀@HSE06 quasiparticle energies with their ground state, 2 runs (16 atoms, 770 bands, 100 eV screening cutoff): 15 s (9 k-points) and 38 s (20 k-points) on 16 vCPUs (AMD EPYC).", "Our DFT code, G₀W₀@r²SCAN quasiparticle energies with their ground state, 2 runs (16 atoms, 4 k-points): 16 s (770 bands, 100 eV screening cutoff) and 32 s (846 bands, 105 eV screening cutoff) on 4 vCPUs (AMD EPYC).", "Our DFT code, G₀W₀@r²SCAN quasiparticle energies with their ground state (16 atoms, 4 k-points, 1,570 bands, 165 eV screening cutoff): 27 s on 16 vCPUs (Intel Xeon).", "Our DFT code, G₀W₀@r²SCAN quasiparticle energies with their ground state (16 atoms, 4 k-points, 3,007 bands, 260 eV screening cutoff): 41 s on 60 vCPUs (AMD EPYC).", "Our DFT code, r²SCAN single point with band energies (16 atoms, 36 k-points, bands at 7 k-points): 5 s on 16 vCPUs (Intel Xeon).", "Our DFT code, r²SCAN single point with band energies, 2 runs (16 atoms, 36 k-points, bands at 1 k-point): 6 s each on 4 vCPUs (AMD EPYC).", "Our DFT code, r²SCAN+SOC single point with band energies (16 atoms, 36 k-points, with a search for the band edges over many further k-points): 17 s on 16 vCPUs (Intel Xeon)."]}}